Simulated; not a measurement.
{"film": "amorphous In–Ga–Zn oxide (In:Ga:Zn = 2:3:1)", "defect": "an oxygen vacancy", "method": "Plane-wave PAW DFT in VASP 6.6.1, with the potentials In_d, Ga_d_GW, Zn, O and H, at 450 eV, in a periodic amorphous cell of about 72 metal atoms, made self-consistent at the one k-point (¼, ¼, ¼). Each run begins with a rough one in PBEsol, which in a charged cell gives a BRMIX warning, as it starts from neutral atoms. Every run is a single point at a structure that r²SCAN relaxed in our DFT code, in a cell that a learned potential had quenched. A defect's structure is a minimum from a search about one site. It needn't be the lowest there, nor its charge the stable one. The cell has one defect for about 100 O, and a uniform background cancels any charge. Its O are matched to the perfect film's by the least movement, which also names any vacant site, and a distance from the defect is from the nearest of that site and its H. The O K edge is the absorption of X-rays by one O's 1s electron, in the dipole approximation, as the mean of three polarisations. The cell is made self-consistent, without spin, with a whole 1s electron or half of one taken from that O and from the cell, in the meta-GGA r²SCAN or LAK. With that density held, the empty levels are found at four special k-points. A line's energy is its level, plus the cost in total energy of the whole hole in the same functional, plus one constant for each method, which puts crystalline ZnO's highest peak at 537.6 eV, the median of seven published spectra, which span 1.1 eV. Lines are Gaussians, 1 eV wide at half height, and there are no vibrations or excitations of a second electron. Everything is for 528 to 548 eV. The edge is where the cross-section first reaches 0.25 Mb, the mean energy is weighted by it, and a peak is a maximum that stands out by 3% of the highest. An initial-state shift is the depth of r²SCAN's 1s level with no hole, less the mean in the perfect cell. For that, the levels of the half of the atoms that lie furthest from the defect are aligned with the perfect cell's. The O is the hydroxyl's, or at a vacancy the one within 4 Å whose level the vacancy changes most, up or down. It's compared with the O at the same site of the perfect film. A film's spectrum would be the mean over all its O. The initial-state shifts aren't corrected for the charged defect's periodic images or background. In, Ga and Zn count as bonded to O within 2.65, 2.35 and 2.5 Å, and to H within 2.45, 2.2 and 2.25, and H to O within 1.3.", "film's_making": "The film is modelled by 8 cubic, periodic and stoichiometric cells of 174 atoms, with no surface and no hydrogen of their own. A learned potential cooled each from a melt, at 10 K/ps from 1,900 to 700 K, at no pressure. r²SCAN relaxed the cells to zero pressure, though a cube keeps a shear stress of about 1 GPa, and aged them: it put a vacancy (neutral, and +2) or a proton at each O, or a hydride beside each metal atom, relaxed, undid that and relaxed again, and kept any form that was over 0.04 eV lower with no O–O or metal–metal bond. A wider search can still find lower ones. A sputtered or ALD film isn't made so, and its structure may differ.", "known_errors": "At three sites in r²SCAN with a whole hole, a 3×3×3 mesh in place of the four k-points changed the cross-section by 1% on average, and moved the edge and peaks by at most 0.1 eV, though a faint peak can come or go. No larger cell was tried, and no second code has repeated a spectrum.", "lab_check": "Six measured peaks of crystalline β-Ga₂O₃, In₂O₃ and Mg(OH)₂ were compared with our nearest ones. On the scale that we had fixed beforehand, from the highest peaks of ZnO and MgO, r²SCAN's with a whole hole were 1.0 eV off on average, or 30% of the peaks' spacing, which misses our bar of 15%. That matched different peaks of MgO, so after seeing the spectra we set the scale here on ZnO alone. On it the miss is 0.5 eV (15%) with a whole hole in either functional, which is no fresh test. Half a hole does as well on the oxides, but gives no separate first peak in the hydroxide. The heights weren't checked, and we found no measured spectrum of a film like these or of a defect.", "series": "O K edges: oxygen vacancies in amorphous In–Ga–Zn oxide (In:Ga:Zn = 2:3:1)", "cell": {"name": "cell 8, site 119, from a later search", "atoms_with_no_defect": "In24 Ga36 Zn12 O102", "side_Å": 12.92, "film's_density_g/cm³": 5.81}, "charge": "+2", "metals_about_the_vacant_site_in_the_perfect_film": "In2GaZn", "atoms_within_4_Å_of_the_defect_or_described_below,_by_their_numbers_in_this_cell,_xyz_in_Å": "the vacant site: 0.00 0.00 0.00; In 3: -0.01 1.43 1.49; O 91: -1.70 0.32 1.32; Ga 31: 0.62 -0.11 -2.16; In 13: -2.06 -1.02 -0.24; O 146: -0.68 -1.35 -1.88; O 120: 1.72 -0.10 1.71; O 129: -0.24 1.59 -1.96; Zn 71: 0.92 -1.98 1.38; O 145: 2.29 0.36 -1.58; O 125: -0.86 -2.57 0.75; O 111: 1.47 2.39 0.39; O 97: 1.55 -2.36 -0.43; In 20: 3.08 0.74 0.33; Ga 24: 0.85 2.93 -1.29; O 163: -2.74 0.08 -2.00; In 8: -0.08 -3.33 -1.36; O 149: 0.09 1.04 3.52; O 89: -1.11 3.30 1.71; O 115: -3.26 2.29 0.15", "O": "atom 120", "is": "the most changed O within 4 Å", "neighbours_(and_how_many_O_each_metal_has)": "Ga at 1.96 Å (5 O), Zn at 2.06 Å (5 O), In at 2.11 Å (5 O), In at 2.32 Å (5 O)", "from_the_defect_Å": 2.42, "in_the_perfect_film": "Ga at 1.84 Å (5 O), Zn at 1.97 Å (4 O), In at 2.06 Å (5 O)", "moved_from_there_Å": 0.48, "initial-state_shift_in_r²SCAN_eV": 0.87, "of_which_the_change_from_the_perfect_film_eV": 0.7, "absorption_in_the_perfect_film": {"cross-section_in_Mb_at_every_0.5_eV_from_528_eV": {"r²SCAN, whole hole": "0.00 0.00 0.00 0.00 0.00 0.00 0.03 0.10 0.25 0.43 0.58 0.78 0.99 1.05 0.93 0.87 0.83 0.75 0.72 0.72 0.70 0.71 0.70 0.67 0.60 0.46 0.36 0.35 0.39 0.40 0.38 0.33 0.30 0.30 0.34 0.42 0.44 0.40 0.40 0.44 0.44", "r²SCAN, half a hole": "0.00 0.00 0.00 0.00 0.00 0.01 0.06 0.15 0.28 0.40 0.50 0.62 0.78 0.97 1.05 1.08 1.02 0.92 0.86 0.80 0.82 0.90 0.93 0.90 0.76 0.57 0.47 0.49 0.51 0.50 0.45 0.39 0.35 0.36 0.44 0.49 0.46 0.45 0.48 0.49 0.45", "LAK, whole hole": "0.00 0.00 0.00 0.00 0.00 0.01 0.04 0.12 0.28 0.44 0.61 0.84 1.03 1.02 0.89 0.83 0.77 0.70 0.68 0.68 0.67 0.67 0.66 0.63 0.58 0.45 0.35 0.34 0.39 0.39 0.37 0.32 0.29 0.29 0.33 0.41 0.44 0.41 0.39 0.42 0.43"}, "peaks_in_eV_(and_Mb)": {"r²SCAN, whole hole": "534.4 (1.06), 542.3 (0.40), 545.8 (0.44)", "r²SCAN, half a hole": "535.4 (1.08), 539.1 (0.93), 541.9 (0.51), 545.5 (0.49), 547.3 (0.49)", "LAK, whole hole": "534.2 (1.06), 542.2 (0.40), 545.9 (0.44)"}, "edge_eV": {"r²SCAN, whole hole": 531.99, "r²SCAN, half a hole": 531.9, "LAK, whole hole": 531.92}, "mean_energy_eV": {"r²SCAN, whole hole": 538.67, "r²SCAN, half a hole": 538.96, "LAK, whole hole": 538.62}}, "absorption_with_the_defect": {"cross-section_in_Mb_at_every_0.5_eV_from_528_eV": {"r²SCAN, whole hole": "0.00 0.00 0.00 0.00 0.00 0.00 0.03 0.11 0.31 0.65 0.77 0.78 0.89 0.99 1.08 0.97 0.77 0.71 0.73 0.74 0.71 0.66 0.63 0.62 0.58 0.49 0.42 0.40 0.39 0.40 0.41 0.39 0.35 0.30 0.31 0.34 0.35 0.33 0.32 0.33 0.34", "r²SCAN, half a hole": "0.00 0.00 0.00 0.00 0.00 0.01 0.06 0.17 0.39 0.63 0.74 0.79 0.79 0.88 1.13 1.13 1.00 0.92 0.90 0.89 0.84 0.81 0.81 0.83 0.76 0.65 0.57 0.53 0.50 0.51 0.51 0.46 0.39 0.37 0.41 0.42 0.39 0.37 0.37 0.38 0.33", "LAK, whole hole": "0.00 0.00 0.00 0.00 0.00 0.01 0.05 0.14 0.37 0.69 0.74 0.76 0.90 0.98 1.04 0.91 0.71 0.66 0.69 0.70 0.68 0.63 0.59 0.59 0.56 0.49 0.41 0.38 0.39 0.40 0.41 0.39 0.35 0.31 0.31 0.33 0.33 0.32 0.32 0.33 0.33"}, "peaks_in_eV_(and_Mb)": {"r²SCAN, whole hole": "535.0 (1.08), 537.5 (0.74)", "r²SCAN, half a hole": "535.2 (1.16), 545.4 (0.42)", "LAK, whole hole": "535.0 (1.04), 537.4 (0.70)"}, "edge_eV": {"r²SCAN, whole hole": 531.9, "r²SCAN, half a hole": 531.71, "LAK, whole hole": 531.8}, "mean_energy_eV": {"r²SCAN, whole hole": 538.37, "r²SCAN, half a hole": 538.58, "LAK, whole hole": 538.32}}, "change_from_the_perfect_film_eV": {"edge": {"r²SCAN, whole hole": -0.09, "r²SCAN, half a hole": -0.19, "LAK, whole hole": -0.12}, "mean energy": {"r²SCAN, whole hole": -0.3, "r²SCAN, half a hole": -0.38, "LAK, whole hole": -0.3}}, "run_times": ["r²SCAN ground state, with core levels and field gradients, in VASP, 2 runs (173 to 174 atoms): 685 to 778 s each on 16 vCPUs (AMD EPYC, Intel Xeon).", "r²SCAN single point with a core hole, and its absorption at that density, in VASP, 2 runs (173 to 174 atoms): 2,578 to 2,681 s each on 16 vCPUs (AMD EPYC).", "r²SCAN single point with half a core hole, and its absorption at that density, in VASP, 2 runs (173 to 174 atoms): 2,171 to 2,342 s each on 16 vCPUs (AMD EPYC).", "LAK single point with a core hole, and its absorption at that density, in VASP, 2 runs (173 to 174 atoms): 2,092 to 2,585 s each on 16 vCPUs (AMD EPYC, Intel Xeon).", "LAK ground state, with core levels and field gradients, in VASP, 2 runs (173 to 174 atoms): 701 to 746 s each on 16 vCPUs (AMD EPYC, Intel Xeon)."]}